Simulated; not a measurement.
{"formula": "La5P4F", "space_group": "I4", "property": "orbital make-up of the electronic states", "method": {"name": "r²SCAN+rVV10, with Löwdin's projections of the states", "program": "our DFT code", "known_error": "In our tests on 61 crystals, our DFT code and VASP agreed within 0.05 eV on a centre and 1 point on a share nine times in ten, but another choice of orbitals often changes a share by 10 to 60% of itself, and typically moves a centre by 0.1 eV, or by 0.3 for an early metal's d and 0.7 for a metal's p."}, "notes": ["Our DFT code projects the states on free atoms' orbitals, made orthogonal by Löwdin's method, and our own script averages over energy, so counts and shares are approximate.", "A shell's centre is the mean energy of the middle 80% of its filled states, over all its element's atoms, and its marks are the means around their 10% and 90% points. Its count includes its share of the bonds, so a formally empty shell has one too.", "What a shell has below the lowest energy that is counted, as in the 2s bands of N, O and F, is left out, so its count can be short.", "Energies are from the Fermi level, and states are counted down to −12 eV. A shell may have gaps between its marks, so its centre is a mean and needn't be a level. Weight in a distant band can pull a mark far out, and the centre too.", "Densities of states are of both spins, and are converged to about 5%, except beside narrow peaks and in dips. Those at the Fermi level are averaged over about 0.1 eV, so beside a steep edge they take in its tail.", "The rest of the states lies in shells that aren't named, such as most elements' outer s, or in no orbital, as between the atoms. Most metals' empty p shells aren't projected on, so their neighbours' counts and shares take in part of that weight.", "The d shell of La is wide enough to take in part of the neighbours' states, so its weight in the filled states and at the Fermi level can be too high.", "The f shell of La is empty in the free atom, so its count is mixed in from other states, and its weight in the filled states and at the Fermi level depends much on the projection."], "structure": {"cell": {"a": 9.366, "c": 5.973}, "sites": [["La", "2a", 0, 0, 0], ["La", "8c", 0.1018, 0.3033, 0.4643], ["P", "8c", 0.0978, 0.2974, 0.965], ["F", "2a", 0, 0, 0.4175]], "relaxed_in": "r²SCAN+rVV10", "starting_structure": "a calculated one from the Alexandria database"}, "values": {"filled_shells": {"La 5d": {"electrons_per_atom": 2.0, "centre_eV": -2.93, "lower_mark_eV": -8.6, "upper_mark_eV": -0.6}, "La 4f": {"electrons_per_atom": 0.2, "centre_eV": -2.17, "lower_mark_eV": -6.0, "upper_mark_eV": -0.4}, "P 3p": {"electrons_per_atom": 3.8, "centre_eV": -2.58, "lower_mark_eV": -3.5, "upper_mark_eV": -1.9}, "F 2p": {"electrons_per_atom": 5.6, "centre_eV": -7.34, "lower_mark_eV": -7.4, "upper_mark_eV": -7.2}}, "states_at_the_fermi_level_per_eV_per_atom": 0.33, "mean_states_per_eV_per_atom_in_ranges_from_the_fermi_level": {"−1.5 to 0 eV": 0.13, "−0.3 to 0 eV": 0.3, "0 to 0.3 eV": 0.42, "0 to 1.5 eV": 0.7}, "shares_at_the_fermi_level_percent": {"La 5d": 76, "La 4f": 11, "P 3p": 8, "F 2p": 1, "the rest": 5}, "states_at_the_fermi_level_per_eV_per_atom_of_its_element": {"La 5d": 0.51, "La 4f": 0.071, "P 3p": 0.066, "F 2p": 0.022}}, "ground_state": {"method": "r²SCAN+rVV10", "program": "our DFT code", "energy_above_hull_meV_per_atom": 24, "magnetic_order": "none"}, "notes_on_the_results": {"notes": ["Within 1.5 eV of the Fermi level the density of states, per eV and atom and averaged over about 0.1 eV, is highest (1.32) at the upper end of that range. Unaveraged, it is under 0.002, as in a gap or a very light band, from about −1.43 to −1.18 eV."]}, "run_times": {"this_property": ["Our DFT code, r²SCAN+rVV10 single point with density of states (10 atoms, 7×7×7 k-mesh, 13×13×13 k-mesh for the density of states): 74 s on 16 vCPUs (AMD EPYC)."]}}